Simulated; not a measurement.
{"formula": "YCrTaO6", "space_group": "P-31c", "property": "band gap", "method": {"name": "HSE06, without phonons or spin–orbit coupling, but for the values that name the coupling", "program": "dft", "known_error": "In our tests on 44 magnetic insulators of 3d metals, HSE06 missed the measured gap, mostly an edge of absorption, by 0.7 eV on average, and was usually too wide."}, "notes": ["The least direct gap is taken within one spin.", "HSE06's band edges were sought on its k-mesh, at points where the ground state's bands lie at or near their edges, and where its own levels pointed to a narrower gap. So a place that symmetry doesn't fix is usually taken from those bands, and is only rough.", "HSE06 can hold up moments and open a false gap in a compound that is really a metal, as many with one d electron or a mixed valence are.", "That is with the moments along c, and is only an estimate, since a magnet's band edges may be other states in the two methods.", "Coordinates of k are in the reciprocal axes of the conventional cell.", "The remaining notes are on the crystal's structure and ground state.", "r²SCAN+U can choose the wrong magnetic order, or give one to a crystal that really has none."], "structure": {"cell": {"a": 5.099, "c": 9.709}, "sites": [["Y", "2b", 0, 0, 0], ["Cr", "2c", "1/3", "2/3", 0.25], ["Ta", "2d", "2/3", "1/3", 0.25], ["O", "12i", 0.0097, 0.366, 0.1404]], "relaxed_in": "r²SCAN+U (U = 1 eV on Cr)", "starting_structure": "a calculated one from the Open Quantum Materials Database"}, "values": {"band_gap_eV": 2.23, "gap_type": "indirect", "valence_top_at": "near k = (0.29, 0.29, 0.44)", "conduction_bottom_at": "Γ", "least_direct_gap_eV": 2.4, "least_direct_gap_at": "Γ", "band_gap_with_spin_orbit_eV": 2.23, "sizes_of_the_largest_moments_within_atomic_spheres_μB": {"Cr": 1.7}}, "ground_state": {"method": "r²SCAN+U", "program": "dft", "energy_above_hull_meV_per_atom": 84, "band_gap_eV": 0.54, "band_gap_with_spin_orbit_eV": 0.54, "magnetic_order": "ferromagnetic"}, "notes_on_the_results": {"notes": ["Both edges belong to the majority spin.", "Spin–orbit coupling doesn't change the gap in r²SCAN+U on this structure, and so is taken not to change HSE06's."]}, "run_times": {"this_property": ["HSE06 single point with band energies (18 atoms, 48 k-points, bands at 3 k-points, spin-polarised): 54 s on 16 vCPUs (AMD EPYC)."]}}